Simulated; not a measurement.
{"formula": "Ta2RuPt", "space_group": "P4/mmm", "property": "electric field gradients and quadrupole couplings", "method": {"name": "r²SCAN", "program": "our DFT code", "known_error": "In our tests on 74 crystals, 83 quadrupole couplings of various elements lay typically 10% from the measured ones, and within 25% four times in five, though small ones can be far off."}, "notes": ["The gradients are for atoms at rest. Vzz is the tensor's principal value of largest size. A coupling is the size of eQVzz/h, for the isotope's tabulated quadrupole moment Q (Stone, IAEA, INDC(NDS)-0833, 2021). The gradients are calculated with harder PAW data than usual, which can change the gradients at elements other than Pt by about a tenth.", "Spin–orbit coupling is left out, which can move the gradients at and beside Ta and Pt. In our tests it moved some heavy elements' by next to nothing, and Bi's in Bi₂Se₃ by over half.", "The gradient at Pt is what is left of large parts that cancel. In our repeats of gradients over 0.3 × 10²¹ V/m² that passed our other checks, our DFT code's and VASP's sizes differed by over a quarter at 3 of 36 sites of Pd and 12 of 55 of Pt."], "caution": "Some of these results are doubtful; see the notes after them.", "values": {"sites": {"Ta": {"Vzz_1e21_V_per_m2": 2.66, "asymmetry": 0.3, "isotope": "181Ta", "quadrupole_coupling_size_MHz": 204, "highest_NQR_line_MHz": 43.4}, "Ru": {"Vzz_1e21_V_per_m2": 0.8, "asymmetry": 0.0, "isotope": "101Ru", "quadrupole_coupling_size_MHz": 8.86, "highest_NQR_line_MHz": 2.66}}}, "structure": {"cell": {"a": 4.065, "c": 3.851}, "sites": [["Ta", "2e", 0, 0.5, 0.5], ["Ru", "1a", 0, 0, 0], ["Pt", "1c", 0.5, 0.5, 0]], "relaxed_in": "r²SCAN", "starting_structure": "a calculated one from the Alexandria database"}, "ground_state": {"method": "r²SCAN", "program": "our DFT code", "energy_above_hull_meV_per_atom": 49, "magnetic_order": "none"}, "notes_on_the_results": {"notes": ["At Pt, a coarser mesh of k-points changes the gradient by 8%.", "By Löwdin's projections, Pt's d orbitals hold 8.78 electrons, and dxy + dx²−y² − (dxz + dyz)/2 − dz² is +0.04, with z along the axis of Vzz. These counts move charge from anions to cations, so they compare only between sites with like neighbours, and to about 0.03 electron. A positive imbalance makes Vzz more positive, but uneven p orbitals, which aren't counted, often outweigh it.", "At Ta and Ru, a coarser mesh of k-points may change the gradient by up to a quarter, or by 0.04 × 10²¹ V/m² where it is small."]}, "run_times": {"this_property": ["Our DFT code, r²SCAN single point with electric field gradients (4 atoms, 15,680 k-points, 800 eV cutoff): 69 s on 16 vCPUs (Intel Xeon).", "Our DFT code, r²SCAN single point with electric field gradients (4 atoms, 5,880 k-points, 800 eV cutoff): 2.7 min on 4 vCPUs (Intel Xeon).", "Our DFT code, r²SCAN single point (4 atoms, 3,072 k-points): 31 s on 4 vCPUs (Intel Xeon).", "Together these used 31 vCPU-minutes."]}}